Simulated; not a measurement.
{"formula": "La5S8", "space_group": "I-4", "property": "relaxed structure and formation energy", "method": {"name": "r²SCAN+rVV10", "program": "dft", "known_error": "On compounds with a large volume per atom in our tests, it missed measured formation enthalpies by 0.06 eV per atom and volumes by 1.7% on average. Its competing phases and elements may have used any of our builds. Put on one zero, their energies agreed within 0.13 meV per atom in nine of ten, but about one magnetic run in fifty ended in another state."}, "notes": ["A learned potential took the relaxation's first steps, and DFT finished it. No distortion of lower symmetry was looked for, except any that an order of spins or orbitals brings, so the crystal may be unstable against one.", "The hull is built from a list of measured and predicted phases of these elements, in the same method. Most of those were relaxed by a learned potential and then loosely by DFT, which in a few left the potential's cell as it was.", "The states at the Fermi level are averaged over about 0.1 eV.", "A label such as La1 counts that element's sites, in the structure's order.", "The formation energy is relative to double hcp La and orthorhombic S₈."], "caution": "Some of these results are doubtful; see the notes after them.", "values": {"formation_energy_eV_per_atom": -2.339, "energy_above_hull_meV_per_atom": 117, "cohesive_energy_eV_per_atom": 5.86, "band_gap_eV": 0.0, "states_at_fermi_level_per_eV_per_atom": 0.57, "unenhanced_sommerfeld_coefficient_mJ_per_K2_per_mol_of_atoms": 1.35, "density_g_per_cm3": 4.76, "volume_Å3_per_atom": 25.51, "magnetic_order": "ferromagnetic", "kind_of_order_is_decided_in_this_method": false, "net_moment_μB_per_formula_unit": 1.0, "dimensions_of_bonding": 3, "is_polar": false, "nearest_neighbours_Å": {"La–S": 2.88}, "neighbours": {"La1": "8 S (4 at 2.92 and 4 at 3.01 Å)", "La2": "8 S at 2.88 to 3.14 Å", "S1": "5 La at 2.93 to 3.14 Å", "S2": "5 La at 2.88 to 3.13 Å"}, "shortest_distances_of_other_pairs_Å": {"La–La": 4.0}, "lowest_mixture_of_other_formulas": [{"formula": "La2S3", "space_group": "Pnma", "share_of_atoms": 0.769, "formation_energy_eV_per_atom": -2.538, "structure_is_from": "the Materials Project"}, {"formula": "LaS2", "space_group": "Pnma", "share_of_atoms": 0.231, "formation_energy_eV_per_atom": -2.184, "structure_is_from": "the Materials Project"}], "energy_above_that_mixture_meV_per_atom": 117}, "structure": {"cell": {"a": 8.729, "c": 8.704}, "sites": [["La", "2a", 0, 0, 0], ["La", "8g", 0.132, 0.2535, 0.3843], ["S", "8g", 0.0699, 0.1599, 0.7017], ["S", "8g", 0.0811, 0.3183, 0.0635]], "relaxed_in": "r²SCAN+rVV10", "before_relaxation": {"source": "a calculated one from the Materials Project", "space_group": "I-4", "cell": {"a": 8.752, "c": 8.739}, "sites": [["La", "2a", 0, 0, 0], ["La", "8g", 0.1322, 0.2521, 0.383], ["S", "8g", 0.0728, 0.1583, 0.7006], ["S", "8g", 0.0806, 0.3183, 0.0636]]}}, "notes_on_the_results": {"notes": ["Through its 8 S, La1 shares faces with 8 La, and corners with 8 La. Through its 8 S, La2 shares faces with 6 La, edges with 4 La, and corners with 6 La.", "Learned potentials relaxed some other structures of this formula and put them higher, and DFT didn't calculate them, so one may still be lower.", "The magnetic order is undecided, since the lowest states are too close to rank with confidence. DFT often gives a metal weak moments that the real one lacks, so this one's may not be real."]}, "run_times": {"relaxation_and_ground_state": ["The learned potential PET-MAD, first guess at the structure, which DFT may not use (13 atoms): 13 s on 4 vCPUs (AMD EPYC).", "r²SCAN+rVV10 single point, 2 runs (13 atoms): 13 s (3×3×3 k-mesh, spin-polarised) and 17 s (96 k-points, light settings) on 4 vCPUs (AMD EPYC).", "r²SCAN+rVV10 single point, 12 runs (spin-polarised): from 10 s (13 atoms, 96 k-points, light settings) to 40 s (26 atoms, 128 k-points) on 16 vCPUs, summing to 4.5 min.", "r²SCAN+rVV10 relaxation (13 atoms, 108 k-points, spin-polarised, 5 steps): 20 s on 16 vCPUs (AMD EPYC).", "r²SCAN+rVV10 single point with band energies, 3 runs (13 atoms, 256 k-points, spin-polarised): from 21 s (bands at 17 k-points) to 48 s (bands at 130 k-points) on 16 vCPUs, summing to 93 s.", "Together these used 1.7 vCPU-hours."]}}